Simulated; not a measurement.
{"formula": "AgAlGeS4", "space_group": "I-4", "property": "phonon spectrum", "method": {"name": "harmonic phonons by finite displacements in r²SCAN", "program": "The DFT code for the forces and phonopy 4.13 for the dynamical matrices, with our own scripts for the force constants, their interpolation and the sums", "known_error": "In our tests of r²SCAN on insulators without moments, the highest optical frequency at Γ, without any longitudinal shift, was typically 1.3% from the measured one (91 crystals) and the entropy at 298 K 1.2% (62), with nine in ten within about 6 and 4%, but one soft polar mode was 30% too low. Those tests had phonopy's usual interpolation, and not this one, which hasn't been tested against measurement. It's least sure for the softest sound waves, which it can make too stiff or too soft, and so for the displacements, above all in layers, chains or molecules."}, "notes": ["The force constants are from frozen waves at 4 distinct wavevectors, on a superlattice that is at least 11 Å across.", "The LO–TO splitting is from Born charges and ε∞ found by perturbation theory with r²SCAN.", "The optical frequencies at Γ are without the shift of the longitudinal modes.", "The sums over the modes are given whether or not the crystal survives to each temperature, and leave out anharmonicity and thermal expansion.", "An instability between the calculated wavevectors could be missed, as could a weak one to a uniform strain.", "The Debye temperature is that of a Debye spectrum with the same mean frequency, and can lie far from the usual one, which rests on the sound waves.", "Wavevectors q are in the reciprocal axes of the conventional cell.", "The remaining notes are on the crystal's structure and ground state.", "r²SCAN puts Cu's and Ag's filled d levels too high, so such a compound's gap is typically 0.6 to 1.1 eV too narrow, and can close."], "values": {"has_imaginary_modes": false, "highest_frequency_cm-1": 471, "optical_frequencies_at_gamma_cm-1": [60, 60, 76, 161, 161, 177, 195, 211, 211, 249, 294, 358, 378, 389, 389, 428, 431, 431], "highest_longitudinal_frequency_at_gamma_cm-1": 471, "frequencies_at_zone_boundary_cm-1": {"q = (1/2, 0, 1/2)": [40, 54, 57, 72, 88, 119, 141, 146, 176, 187, 199, 212, 246, 306, 353, 370, 393, 405, 426, 443, 461], "q = (0, 0, 1)": [43, 43, 59, 104, 104, 133, 133, 146, 150, 185, 209, 209, 221, 328, 330, 393, 393, 403, 444, 444, 457], "q = (1/2, 1/2, 0)": [49, 52, 52, 78, 100, 104, 126, 154, 185, 189, 194, 210, 250, 323, 342, 373, 388, 410, 431, 433, 458]}, "dispersion_cm-1": {"(ζ, 0, 0)": {"ζ = 0": [0, 0, 0, 60, 63, 76, 161, 162, 177, 195, 211, 215, 249, 294, 358, 378, 389, 401, 428, 431, 471], "ζ = 1/4*": [33, 37, 51, 62, 71, 84, 148, 157, 181, 192, 201, 217, 250, 297, 361, 368, 393, 402, 427, 435, 467], "ζ = 1/2*": [48, 54, 58, 77, 89, 105, 136, 150, 180, 187, 194, 215, 246, 308, 351, 372, 394, 404, 429, 442, 460], "ζ = 3/4*": [48, 50, 58, 94, 100, 120, 133, 150, 163, 187, 201, 210, 234, 323, 335, 385, 394, 404, 439, 445, 454], "ζ = 1": [43, 43, 59, 104, 104, 133, 133, 146, 150, 185, 209, 209, 221, 328, 330, 393, 393, 403, 444, 444, 457]}, "(ζ, ζ, 0)": {"ζ = 0": [0, 0, 0, 60, 63, 76, 161, 162, 177, 195, 211, 215, 249, 294, 358, 378, 389, 401, 428, 431, 471], "ζ = 1/8*": [24, 29, 40, 64, 64, 80, 155, 156, 181, 193, 209, 212, 251, 296, 359, 373, 392, 402, 427, 432, 469], "ζ = 1/4*": [39, 47, 58, 69, 80, 92, 145, 148, 184, 190, 204, 209, 253, 302, 362, 366, 391, 405, 427, 435, 464], "ζ = 3/8*": [46, 52, 55, 77, 94, 103, 132, 149, 185, 192, 196, 209, 251, 313, 351, 371, 389, 409, 429, 436, 459], "ζ = 1/2": [49, 52, 52, 78, 100, 104, 126, 154, 185, 189, 194, 210, 250, 323, 342, 373, 388, 410, 431, 433, 458]}, "(0, 0, ζ)": {"ζ = 0": [0, 0, 0, 60, 60, 76, 161, 161, 192, 195, 211, 211, 254, 294, 368, 378, 389, 389, 431, 431, 465], "ζ = 1/4*": [23, 23, 35, 64, 64, 78, 158, 158, 188, 196, 211, 211, 248, 299, 361, 386, 390, 390, 432, 432, 464], "ζ = 1/2*": [37, 37, 56, 76, 76, 93, 151, 151, 180, 193, 211, 211, 235, 308, 350, 392, 392, 394, 437, 437, 461], "ζ = 3/4*": [42, 42, 59, 94, 94, 121, 140, 140, 168, 188, 210, 210, 225, 318, 339, 393, 393, 401, 442, 442, 458], "ζ = 1": [43, 43, 59, 104, 104, 133, 133, 146, 150, 185, 209, 209, 221, 328, 330, 393, 393, 403, 444, 444, 457]}}, "density_of_states": {"bin_width_cm-1": 25, "percent_of_modes": [0, 7, 10, 8, 4, 8, 3, 11, 7, 4, 1, 0, 4, 3, 5, 7, 5, 10, 5]}, "mean_frequency_cm-1": 233, "mean_frequency_by_element_cm-1": {"Ag": 72, "Al": 326, "Ge": 207, "S": 256}, "debye_temperature_of_the_mean_frequency_K": 447, "widest_gap_cm-1": 40, "branch_groups": [{"branches": 13, "range_cm-1": [0, 254], "kinetic_energy_percent": {"S": 52, "Ag": 23, "Ge": 16}}, {"branches": 5, "range_cm-1": [294, 410], "kinetic_energy_percent": {"S": 79, "Ge": 19}}, {"branches": 2, "range_cm-1": [426, 446], "kinetic_energy_percent": {"Al": 56, "S": 43}}, {"branches": 1, "range_cm-1": [453, 471], "kinetic_energy_percent": {"Al": 54, "S": 44}}], "zero_point_energy_meV_per_atom": 43.3, "vibrational_free_energy_meV_per_atom": {"50 K": 43, "100 K": 39, "200 K": 22, "298 K": -4, "600 K": -125, "1000 K": -343}, "vibrational_entropy_J_per_K_mol_atoms": {"50 K": 4.1, "100 K": 10.5, "200 K": 21.5, "298 K": 29.7, "600 K": 45.9, "1000 K": 58.4}, "isochoric_heat_capacity_J_per_K_mol_atoms": {"50 K": 6.4, "100 K": 12.4, "200 K": 19.2, "298 K": 21.9, "600 K": 24.1, "1000 K": 24.6}, "isochoric_specific_heat_at_298_K_J_per_g_K": 0.456, "mean_on_site_force_constant_N_per_m": {"Ag": 48, "Al": 201, "Ge": 258, "S": 153}, "rms_displacement_along_one_axis_at_298_K_Å": {"Ag": 0.153, "Al": 0.101, "Ge": 0.099, "S": 0.112}, "rms_displacement_along_one_axis_at_0_K_Å": {"Ag": 0.053, "Al": 0.053, "Ge": 0.043, "S": 0.054}, "rms_displacement_by_axis_at_298_K_Å": {"Ag": {"c": 0.154, "perpendicular to c": 0.152}, "Al": {"c": 0.103, "perpendicular to c": 0.099}, "Ge": {"c": 0.095, "perpendicular to c": 0.101}, "S": {"c": 0.12, "perpendicular to c": 0.107}}}, "structure": {"cell": {"a": 5.74, "c": 9.655}, "sites": [["Ag", "2a", 0, 0, 0], ["Al", "2b", 0, 0, 0.5], ["Ge", "2c", 0, 0.5, 0.25], ["S", "8g", 0.2149, 0.2435, 0.3668]], "relaxed_in": "r²SCAN", "starting_structure": "a calculated one from the Alexandria database"}, "ground_state": {"method": "r²SCAN", "program": "dft", "energy_above_hull_meV_per_atom": 8, "magnetic_order": "none"}, "notes_on_the_results": {"notes": ["For the interpolation, each force constant, apart from the dipoles' part, which is summed by Ewald's method, is shared among its pair's periodic images, with weights that fall as the seventh power of their distance, and the shares are then adjusted to meet Born and Huang's conditions of rotational invariance and zero stress. That leaves the modes at the superlattice's own wavevectors as they were calculated.", "The zone's boundary is listed only where a wave doubles the cell. The softest mode there has 58% of its kinetic energy on Ag, 24% on S and 14% on Ge. Ag moves furthest.", "The dispersion's lines are in the reciprocal axes of the conventional cell, and run from Γ up to the wave that doubles the primitive cell. A point with * is interpolated, which is least sure for the lowest branches, and can make a real mode imaginary, or an imaginary one real. At ζ = 0 the longitudinal modes have their shift for that direction."]}, "run_times": {"this_property": ["r²SCAN single point, 51 runs: from 11 s (7 atoms, 128 k-points) to 38 s (14 atoms, 64 k-points) on 4 vCPUs (AMD EPYC), summing to 20 min.", "r²SCAN DFPT permittivity and Born charges with their ground state (7 atoms, 5×5×5 k-mesh, further k-points of its own for the field's response): 11 s on 16 vCPUs (AMD EPYC).", "phonopy, phonon spectrum and thermal properties from given force constants (7 atoms): 2 s on 4 vCPUs (AMD EPYC).", "phonopy, phonon spectrum and thermal properties from given force constants (7 atoms): 8 s on 1 vCPU (Intel Xeon).", "phonopy, phonon density of states from given force constants (7 atoms): 3 s on 1 vCPU (Intel Xeon).", "phonopy, phonon dispersion from given force constants (7 atoms): 1 s on 1 vCPU (Intel Xeon).", "Together these used 85 vCPU-minutes."]}}